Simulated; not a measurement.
{"formula": "CdGa4Sb4S", "space_group": "R3m", "property": "Raman spectrum", "method": {"name": "harmonic modes at Γ, from force constants by displacements in r²SCAN+rVV10, and Born charges and Raman tensors by perturbation theory in r²SCAN, with Placzek's formula for a powder's areas at 532 nm and 300 K, off resonance", "program": "The DFT code, with our own scripts for the modes, their symmetries and their areas", "known_error": "In our tests on 40 insulators, half of 110 measured Raman lines were met within 1.4%, and nine in ten within 7%."}, "notes": ["Strongest means of largest area. Widths aren't calculated, and a narrow line may stand taller.", "Only a few kinds of bond are examined in naming a mode's motion, so it may also stretch others.", "The values leave out spin–orbit coupling.", "The remaining notes are on the crystal's structure and ground state.", "The ground state's two gaps alone don't show whether spin–orbit coupling has inverted the bands.", "With spin–orbit coupling a gap in r²SCAN+rVV10 is usually too narrow, unless the bands are inverted, so it needn't be nearer the real one than the gap without."], "caution": "Some of these results are doubtful; see the notes after them.", "structure": {"cell": {"a": 4.289, "c": 52.38}, "sites": [["Cd", "3a", 0, 0, 0], ["Ga", "3a", 0, 0, 0.1961], ["Ga", "3a", 0, 0, 0.3946], ["Ga", "3a", 0, 0, 0.5969], ["Ga", "3a", 0, 0, 0.7952], ["Sb", "3a", 0, 0, 0.1455], ["Sb", "3a", 0, 0, 0.5463], ["Sb", "3a", 0, 0, 0.7446], ["Sb", "3a", 0, 0, 0.9471], ["S", "3a", 0, 0, 0.3504]], "relaxed_in": "r²SCAN+rVV10", "starting_structure": "a calculated one, made by putting other elements into a structure from the Materials Project or the Crystallography Open Database and relaxing it with the learned potential PET-OMat"}, "values": {"lines_allowed_by_symmetry": 18, "strongest_line_cm-1": null, "strongest_line_percent_of_area": null, "strongest_line_efficiency_1e-9_per_cm_per_sr": null, "total_efficiency_1e-9_per_cm_per_sr": null, "lines": [{"frequency_cm-1": 30, "symmetry": "E", "area_percent_of_strongest": null, "kinetic_energy_and_motion": "Sb 51%, Ga 31%, Cd 15%"}, {"frequency_cm-1": 36, "symmetry": "E", "area_percent_of_strongest": null, "kinetic_energy_and_motion": "Sb 49%, Ga 29%, Cd 18%"}, {"frequency_cm-1": 43, "symmetry": "E", "area_percent_of_strongest": null, "kinetic_energy_and_motion": "Sb 51%, Ga 31%, Cd 16%"}, {"frequency_cm-1": 45, "symmetry": "E", "area_percent_of_strongest": null, "kinetic_energy_and_motion": "Sb 46%, Ga 27%, Cd 23%"}, {"frequency_cm-1": 79, "symmetry": "A1", "area_percent_of_strongest": null, "kinetic_energy_and_motion": "Sb 60%, Ga 24%, Cd 16%"}, {"frequency_cm-1": 88, "symmetry": "A1", "area_percent_of_strongest": null, "kinetic_energy_and_motion": "Sb 46%, Ga 31%, Cd 17%"}, {"frequency_cm-1": 139, "symmetry": "A1", "area_percent_of_strongest": null, "kinetic_energy_and_motion": "Sb 58%, Ga 20%, Cd 20%"}, {"frequency_cm-1": 162, "symmetry": "A1", "area_percent_of_strongest": null, "kinetic_energy_and_motion": "Sb 42%, Ga 40%"}, {"frequency_cm-1": 178, "symmetry": "A1", "area_percent_of_strongest": null, "kinetic_energy_and_motion": "Sb 45%, Cd 25%, Ga 24%"}, {"frequency_cm-1": 201, "symmetry": "E", "area_percent_of_strongest": null, "kinetic_energy_and_motion": "S 79%; stretches Cd–S"}, {"frequency_cm-1": 210, "symmetry": "A1", "area_percent_of_strongest": null, "kinetic_energy_and_motion": "Ga 74%, Sb 25%; stretches Ga–Sb"}, {"frequency_cm-1": 223, "symmetry": "E", "area_percent_of_strongest": null, "kinetic_energy_and_motion": "Ga 62%, Sb 37%; stretches Ga–Sb"}, {"frequency_cm-1": 224, "symmetry": "A1", "area_percent_of_strongest": null, "kinetic_energy_and_motion": "Ga 66%, Sb 33%; stretches Ga–Sb"}, {"frequency_cm-1": 224, "symmetry": "E", "area_percent_of_strongest": null, "kinetic_energy_and_motion": "Ga 62%, Sb 38%; stretches Ga–Sb"}, {"frequency_cm-1": 226, "symmetry": "A1", "area_percent_of_strongest": null, "kinetic_energy_and_motion": "Ga 64%, Sb 35%; stretches Ga–Sb"}, {"frequency_cm-1": 228, "symmetry": "E", "area_percent_of_strongest": null, "kinetic_energy_and_motion": "Ga 62%, Sb 36%; stretches Ga–Sb"}, {"frequency_cm-1": 232, "symmetry": "E", "area_percent_of_strongest": null, "kinetic_energy_and_motion": "Ga 62%, Sb 34%; stretches Ga–Sb"}, {"frequency_cm-1": 333, "symmetry": "A1", "area_percent_of_strongest": null, "kinetic_energy_and_motion": "S 73%, Ga 26%; stretches Ga–S"}], "optical_modes_by_where_symmetry_allows_them": {"Raman and infrared": "9A1 + 9E"}, "mean_electronic_permittivity": 12.7}, "ground_state": {"method": "r²SCAN+rVV10", "program": "dft", "energy_above_hull_meV_per_atom": 8, "magnetic_order": "none"}, "notes_on_the_results": {"notes": ["In r²SCAN+rVV10 the least direct gap is only 0.41 eV, under our limit of 0.7 eV, below which a response of third order depends strongly on the gap, and may not be converged. So the lines' areas are unsettled, and nothing that rests on them counts as a value.", "Its lines under 50 cm⁻¹ aren't counted among the strongest, in the shares or in the efficiencies. They lie close to the laser's own line, and their areas go nearly as the inverse square of an unsure frequency. As calculated, and in percent of the strongest line above 50 cm⁻¹, those areas are 2 at 30, 6 at 36, 2 at 43 and under 1 at 45 cm⁻¹.", "By the unsettled areas, the line of largest area above 50 cm⁻¹, at 228 cm⁻¹ and of symmetry E, has an efficiency of 12623 × 10⁻⁹ per cm and steradian, and 24% of the area of all the transverse lines above 50 cm⁻¹. Together, they have 52690 × 10⁻⁹ per cm and steradian.", "The line at 232 cm⁻¹ is 93% as strong as the strongest, so a small error could make them change places.", "A spectrum might not resolve the strongest and the line at 226.3 cm⁻¹. As one line, they would have an efficiency of 22200 × 10⁻⁹ per cm and steradian, but only vibrations that symmetry makes equal count as one line here.", "For the three strongest lines above 50 cm⁻¹ by the unsettled areas, the sites with at least 15% of the kinetic energy are: Ga1 (36%) and Sb2 (21%) in the E line at 228 cm⁻¹; Ga2 (42%) and Sb3 (24%) in the E line at 232 cm⁻¹; Ga1 (30%), Ga4 (29%) and Sb1 (20%) in the A1 line at 226 cm⁻¹. An element's sites are numbered in the structure's order.", "With a least direct gap of only 0.41 eV in r²SCAN+rVV10, the Raman strengths are rough, and in our test a gap of 1.2 eV gave ZnO the wrong strongest line. They grow fast as a gap narrows, so any error in the gap shows in them, and a laser of 2.33 eV that is near the real gap, or above it, gives other strengths, by resonance.", "Polar modes are given at their transverse frequencies, with only the Raman area that is scattered within about 15 cm⁻¹ of those. Their longitudinal and oblique waves scatter at other frequencies, up to 350 cm⁻¹, and are left out of the lines, the total and the shares.", "A separate calculation of its harmonic spectrum, by frozen waves, found no imaginary mode at its own wavevectors.", "The remaining notes are on the crystal's structure and ground state.", "In r²SCAN+rVV10, a gap as narrow as this crystal's is often half the real one, or less."]}, "run_times": {"this_property": ["r²SCAN+rVV10 finite-difference Γ-point phonons with their ground state (10 atoms, 169 k-points): 2.3 min on 16 vCPUs (AMD EPYC).", "r²SCAN DFPT permittivity and Born charges with their ground state (10 atoms, 169 k-points, 800-point k-mesh for the density and further k-points of its own for the field's response): 6.0 min on 16 vCPUs (AMD EPYC).", "r²SCAN DFPT Raman tensors and χ⁽²⁾ with their ground state (10 atoms, 49 k-points, 1,323-point k-mesh for the density and further k-points of its own for the field's response): 49 min on 16 vCPUs (AMD EPYC).", "Together these used 15 vCPU-hours."]}}